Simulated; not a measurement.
{"formula": "SrCuAs", "space_group": "P6_3/mmc", "property": "point defect", "of": {"defect": "Cu on Sr's site"}, "method": {"name": "DD-RSH-CAM supercell at one k-point, with the atoms held where r²SCAN left them after a search in PBEsol, and corrected for its size", "program": "VASP 6.6.1, with our DFT code for the band gap and the permittivities, and pydefect 0.10.1 for the correction", "known_error": "This sort of defect wasn't checked systematically, but donors' levels deeper than 0.1 eV were 0.4 eV from measured ones on average, and anion vacancies' 0.2 eV."}, "notes": ["Charges from +1 to −3 were calculated, in a supercell of 48 atoms whose images lie 11.2 Å apart. There, at one mean-value k-point, away from Γ, VASP relaxed 17 defect structures with PBEsol, and then, with r²SCAN, the best at each charge that the defect held. A relaxation stops, often at its first step in the second functional, once it is predicted to gain under 4 meV more in the first or 8 meV in the second, and that gain is counted. One that runs out of steps may have up to 50 meV left. The size correction (after Kumagai and Oba) uses a static permittivity of 16.5 to 19.2 by axis.", "VASP then ran DD-RSH-CAM on two of the defect's structures and on the perfect cell, with the atoms held. Those are the states that were stable in r²SCAN or might become so, with any other spin that lay lowest in PBEsol but that neither of the two could hold, and the hybrid hasn't tested any other charge. The valence-band top is the perfect cell's highest level, moved by r²SCAN's step from its k-point to the true top, and the gap of 0.6 eV is DD-RSH-CAM's by our DFT code. DD-RSH-CAM's share of exact exchange falls from 100% at short range to 8% at long range, which is the inverse of the crystal's electronic permittivity, and is half way between at 0.4 Å. In our tests DD-RSH-CAM gives Cu₂O its measured gap, but makes those of CuCl, CuBr and CuI 0.5 to 0.8 eV too wide.", "Where Cu has a partly filled d or f shell, its levels are less sure, since its structures and spins come from semilocal functionals, and a hybrid too can misplace such a shell.", "A shallow level's depth isn't the hybrid's own, since the model takes its mass and permittivity from the study in r²SCAN."], "caution": "Some of these results are doubtful; see the notes after them.", "values": {"host_band_gap_eV": 0.64, "stable_charges": [0, -1], "transition_levels": [{"charges": "0/-1", "above_valence_band_eV": 0.0, "below_conduction_band_eV": 0.64, "kind": "shallow acceptor"}]}, "structure": {"cell": {"a": 4.248, "c": 8.566}, "sites": [["Sr", "2a", 0, 0, 0], ["Cu", "2c", "1/3", "2/3", 0.25], ["As", "2d", "1/3", "2/3", 0.75]], "relaxed_in": "r²SCAN", "starting_structure": "a calculated one from the Materials Project"}, "ground_state": {"method": "r²SCAN", "program": "our DFT code", "energy_above_hull_meV_per_atom": 0, "magnetic_order": "none"}, "notes_on_the_results": {"notes": ["As the Fermi level rises through the gap, the defect's charge goes from 0 to −1. (0/−1) is shallow: no deeper state of its hole was found, and a hydrogen-like model with a calculated band mass of 0.22 free-electron masses binds it by under 0.01 eV. No positive state was found to be stable in the gap.", "Counting from the valence-band top, the study from r²SCAN's energies, in HSE06's gap of 0.5 eV, has (0/−1) shallow, under 0.01 eV from the valence-band top by a hydrogen-like model.", "At a charge of −1, it has 2 As at 2.46 Å, 2 Cu at 2.53 Å and 5 Sr at 3.00 to 4.47 Å, where Sr had 6 Cu at 3.26 Å, 6 As at 3.26 Å and 8 Sr at 4.25 to 4.28 Å (of which 3 Sr are now 5.00 to 5.53 Å away, 4 Cu are now 3.48 to 4.25 Å away and 4 As are now 3.55 to 4.36 Å away), and lies 1.4 Å off the site.", "In DD-RSH-CAM some of the charge is in a band at a charge of 0, so that state is left out.", "These further numbers aren't settled. A state at a charge of 0 isn't counted, since some of the charge is in a band. If it is counted, then by DD-RSH-CAM's own states, at 0 and −1, (0/−1) lies 0.15 eV inside the valence band. The energy of so spread a hole depends on the cell. At its one k-point, the perfect crystal's highest filled level lies 0.48 eV below the valence-band top, and the hole gains up to 0.16 eV by exchange with itself.", "With so narrow a gap in r²SCAN the bands are far from parabolic, so the band mass is rough, and so is a shallow level's depth. Only the nearest neighbours are listed, so longer bonds may be left out.", "The remaining notes are on the crystal's structure and ground state.", "In r²SCAN, a gap as narrow as this crystal's is often half the real one, or less."]}, "run_times": {"this_property": ["Our DFT code, r²SCAN DFPT permittivity and Born charges with their ground state (6 atoms, 405 k-points, further k-points of its own for the field's response): 56 s on 16 vCPUs (AMD EPYC).", "Our DFT code, RPA@r²SCAN dielectric matrix at one q-point with its ground state (6 atoms, 4 k-points, 1,201 empty bands, 150 eV screening cutoff): 12 s on 16 vCPUs (AMD EPYC).", "Our DFT code, DD-RSH-CAM single point (6 atoms, 196 k-points): 50 s on 16 vCPUs (AMD EPYC).", "Our DFT code, DD-RSH-CAM's screened stand-in single point with band energies, 2 runs (6 atoms, 196 k-points): 49 s (bands at 1 k-point) and 66 s (bands at 3 k-points) on 16 vCPUs (AMD EPYC).", "Our DFT code, r²SCAN single point (6 atoms, 81 k-points): 6 s on 4 vCPUs (AMD EPYC).", "Our DFT code, HSE06 single point with band energies, 2 runs (6 atoms, 196 k-points): 44 s (bands at 3 k-points) and 57 s (bands at 1 k-point) on 16 vCPUs (AMD EPYC).", "Our DFT code, r²SCAN single point with band energies (6 atoms, 196 k-points, bands at 4 k-points): 8 s on 4 vCPUs (AMD EPYC).", "Our DFT code, r²SCAN DFPT Γ-point phonons, permittivity and Born charges with their ground state (6 atoms, 405 k-points, further k-points of its own for the field's response): 66 s on 16 vCPUs (AMD EPYC).", "pydefect, finite-size charge corrections, 16 runs: 2 s each on 4 vCPUs, summing to 32 s.", "Its runs, timed or not, include those on the perfect crystal, and the semilocal search for the defect's structures."]}}